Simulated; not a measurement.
{"formula": "La3Ta2N5S2", "space_group": "I4/mmm", "property": "relaxed structure and formation energy", "method": {"name": "r²SCAN", "program": "dft", "known_error": "On compounds other than oxides and halides in our tests, it missed measured formation enthalpies by 0.06 eV per atom and volumes by 1.6% on average. Its competing phases and elements may have used any of our builds. Put on one zero, their energies agreed within 0.13 meV per atom in nine of ten, but about one magnetic run in fifty ended in another state."}, "notes": ["The values with spin–orbit coupling rest on a further run, with no atom moved. All the others leave it out.", "The hull is built from a list of measured and predicted phases of these elements, in the same method. Most of those were relaxed by a learned potential and then loosely by DFT, which in a few left the potential's cell as it was.", "In our tests the cohesive energies of 22 transition metals missed by 0.4 eV per atom on average, and a compound carries its elements' errors in proportion.", "A label such as La1 counts that element's sites, in the structure's order.", "Our list of phases has no other structure of this formula, so none was compared."], "caution": "Some of these results are doubtful; see the notes after them.", "values": {"formation_energy_eV_per_atom": -1.881, "energy_above_hull_meV_per_atom": 0, "cohesive_energy_eV_per_atom": 6.68, "band_gap_eV": 0.64, "gap_is_direct": false, "least_direct_gap_eV": 0.73, "density_g_per_cm3": 7.77, "volume_Å3_per_atom": 16.25, "magnetic_order": "none", "formation_energy_with_spin_orbit_eV_per_atom": -1.88, "band_gap_with_spin_orbit_eV": 0.62, "least_direct_gap_with_spin_orbit_eV": 0.62, "dimensions_of_bonding": 3, "is_polar": false, "nearest_neighbours_Å": {"Ta–N": 1.95, "La–N": 2.68, "Ta–S": 2.74}, "neighbours": {"La1": "12 N (4 at 2.90 and 8 at 2.96 Å) [LaN₁₂ cuboctahedron]", "La2": "4 N at 2.68 Å and 5 S (4 at 3.01 and 1 at 3.06 Å)", "Ta": "5 N (1 at 1.95 and 4 at 2.06 Å) and 1 S at 2.74 Å [TaN₅S octahedron, uneven bonds, angles 85 to 95°]", "N1": "2 Ta at 1.95 Å (180° apart) and 4 La at 2.90 Å", "N2": "2 Ta at 2.06 Å (170° apart) and 4 La (2 at 2.68 and 2 at 2.96 Å)", "S": "1 Ta at 2.74 Å and 5 La (4 at 3.01 and 1 at 3.06 Å)"}, "shortest_distances_of_other_pairs_Å": {"La–Ta": 3.47, "La–La": 3.87, "Ta–Ta": 3.9}, "lowest_mixture_of_other_formulas": [{"formula": "La2TaN3S", "space_group": "P4/nmm", "share_of_atoms": 0.729, "formation_energy_eV_per_atom": -1.897, "structure_is_from": "our own calculations"}, {"formula": "Ta3N5", "space_group": "Cmcm", "share_of_atoms": 0.167, "formation_energy_eV_per_atom": -1.274, "structure_is_from": "the Materials Project"}, {"formula": "La2S3", "space_group": "Pnma", "share_of_atoms": 0.104, "formation_energy_eV_per_atom": -2.517, "structure_is_from": "the Materials Project"}], "energy_above_that_mixture_meV_per_atom": -24}, "structure": {"cell": {"a": 4.097, "c": 23.23}, "sites": [["La", "2a", 0, 0, 0], ["La", "4e", 0, 0, 0.1664], ["Ta", "4e", 0, 0, 0.416], ["N", "2b", 0, 0, 0.5], ["N", "8g", 0, 0.5, 0.0921], ["S", "4e", 0, 0, 0.298]], "relaxed_in": "r²SCAN", "before_relaxation": {"source": "a calculated one from the Alexandria database", "space_group": "I4/mmm", "cell": {"a": 4.112, "c": 23.255}, "sites": [["La", "2a", 0, 0, 0], ["La", "4e", 0, 0, 0.1667], ["Ta", "4e", 0, 0, 0.4153], ["N", "2b", 0, 0, 0.5], ["N", "8g", 0, 0.5, 0.0929], ["S", "4e", 0, 0, 0.2976]]}}, "notes_on_the_results": {"notes": ["A learned potential took the relaxation's first steps, and DFT finished it. Its relaxation looked for no distortion of lower symmetry, except any that an order of spins or orbitals brings. A separate calculation of its harmonic phonons, in the same method, gave an imaginary mode. That may mean that the crystal would distort at 0 K. These values are for the structure as given.", "With a gap as narrow as this crystal's, r²SCAN can put the wrong valley lowest, as it does in Ge.", "Through its 12 N, La1 shares faces with 6 La and 8 Ta, and corners with 12 La. Through its 4 N and 5 S, La2 shares faces with 5 La and 4 Ta, edges with 4 La, and corners with 8 La and 1 Ta. Through its 5 N and 1 S, Ta shares faces with 8 La, and corners with 1 La and 5 Ta (Ta–N–Ta 170 to 180°).", "The formation energy is relative to double hcp La, bcc Ta, N₂ molecules and orthorhombic S₈.", "The relaxed crystal is itself among the listed phases, one from Alexandria.", "No moments survive from a start with parallel spins.", "The band gap is indirect, from the zone-boundary point k = (0.5, 0.5, 0) to Γ. The least direct gap lies at Γ. Here k is in the reciprocal axes of the conventional cell.", "At its size, the gap in r²SCAN is typically 20 to 40% too narrow, by our tests, and can be under half the real one."]}, "run_times": {"relaxation_and_ground_state": ["The learned potential PET-MAD, first guess at the structure, which DFT may not use (12 atoms): 14 s on 4 vCPUs (AMD EPYC).", "r²SCAN single point, 4 runs (12 atoms): from 10 s (72 k-points) to 14 s (200 k-points) on 4 vCPUs (AMD EPYC), summing to 48 s.", "r²SCAN relaxation (12 atoms, 100 k-points, 7 steps): 20 s on 4 vCPUs (AMD EPYC).", "r²SCAN single point with band energies (12 atoms, 128 k-points, bands at 92 k-points): 10 s on 16 vCPUs (AMD EPYC).", "r²SCAN single point with band energies (12 atoms, 128 k-points, bands at 20 k-points): 13 s on 4 vCPUs (AMD EPYC).", "r²SCAN+SOC single point with band energies (12 atoms, 72 k-points, bands at 7 k-points): 10 s on 16 vCPUs (AMD EPYC).", "Together these used 12 vCPU-minutes."]}}